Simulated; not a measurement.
{"formula": "Y6Sc2Zn", "space_group": "P4_2/mnm", "property": "a calculation that gave no result", "of": {"calculation": "magnetocrystalline anisotropy", "settings": {"functional": "r2SCAN", "self-consistent": false}}, "method": {"name": "magnetocrystalline anisotropy, for the crystal as relaxed in r²SCAN", "program": "dft"}, "notes": ["The remaining notes are on the crystal's structure and ground state.", "r²SCAN can give a metal moments that are too large, or that the real one lacks, and can choose the wrong order."], "structure": {"cell": {"a": 9.98, "c": 5.291}, "sites": [["Y", "4f", 0.3799, 0.3799, 0], ["Y", "8i", 0.0396, 0.3097, 0], ["Sc", "4g", 0.2852, 0.7148, 0], ["Zn", "2a", 0, 0, 0]], "relaxed_in": "r²SCAN", "starting_structure": "a calculated one from the Alexandria database"}, "ground_state": {"method": "r²SCAN", "program": "dft", "energy_above_hull_meV_per_atom": 100, "magnetic_order": "antiferromagnetic"}, "notes_on_the_results": {"notes": ["The anisotropy is not settled, since the spins' response to spin–orbit coupling could not be solved."]}, "run_times": {"this_calculation": ["r²SCAN single point with force-theorem magnetic anisotropy, stopped by an error (18 atoms, 108 k-points, spin-polarised): 4.2 min on 16 vCPUs (Intel Xeon)."]}}